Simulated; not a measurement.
{"property": "core-level binding energies and their shifts (XPS)", "surface": "amorphous SiO₂ with 4.1 OH per nm²", "species": "AlEt3 (triethylaluminium), adsorbed whole. Its Al is bonded to 1 O of the surface.", "structure_from": "r²SCAN+rVV10 in our DFT code relaxed it, after a search with a learned potential. It's the lowest structure found in which the adsorbate stays whole, but the search also met a lower product of a reaction. In that functional it lies at -1.24 eV from the clean slab and the free adsorbate.", "series": ["Core levels after adsorption of compounds of Al on amorphous SiO₂ with 4.1 OH per nm², changing the ligands", "Core levels after adsorption of AlEt3 on hydroxylated amorphous oxides, changing the oxide", "Core levels after adsorption of AlEt3 on hydroxylated SiO₂, changing its form and face", "Core levels after adsorption of AlEt3 on the metals, nitrides and oxides that meet in selective deposition, changing the surface", "Core levels after adsorption of AlEt3 on amorphous SiO₂, changing how the surface is ended"], "slab": "The slab was cut from a glass that the learned potential PET-MAD-S 1.6 quenched from the melt, and that r²SCAN+rVV10 relaxed to zero stress. Its lower part is held, and the cut bonds there are capped with H or OH. That potential chose which silanols to condense, and annealed the top, and r²SCAN+rVV10 then chose among several forms. Here its cell has 60 O, 29 Si, 27 H, Al and 6 C in all, on 1.45 nm², which makes 0.69 of the added species per nm². This is one patch of 1.5 nm² of one glass, whose sites differ from each other and from other patches'. It has strained small rings, and hollows about 5 Å deep. The clean face is metastable, as a rearranged form of a slab of 101 atoms lies about 1.6 eV lower in r²SCAN+rVV10.", "definition": "A binding energy is the energy that takes one electron out of that atom's core shell, with the other electrons relaxed and the nuclei held, as in the main line of an X-ray photoelectron spectrum (XPS). It counts from the clean face's vacuum level, with the substrate's own lines held where they are on the clean face, as spectra are aligned in practice. A measured spectrum counts from the sample's Fermi level, and so lies several eV lower, so it's the distances between the lines here, the substrate's included, that compare with one. A shift is this line less the other, so that a positive one is a higher binding energy. Its initial-state part is the change in the depth of the shell's Kohn–Sham level without a hole, and its final-state part is the rest, which is negative where the hole is better screened. Satellites, multiplets and vibrations are left out.", "method": "Plane-wave PAW DFT in VASP 6.6.1, in r²SCAN, HSE06 and PBEsol, all on that one structure, with a cutoff of 450 eV, real-space projectors, Gaussian smearing of 0.05 eV, the Γ point, and the Coulomb kernel cut off across the vacuum. The PAW files are O, Si_GW, H, Al_GW and C. Each energy is the difference of two self-consistent total energies, with and without the hole (ΔSCF). The hole is spherical and has no spin, and the rest of the core is frozen. The runs have no spin. The electron leaves the slab. Our own classical correction turns the thin slab, with a hole in every cell, into a thick solid with one hole. It treats the hole as a charge in a layered dielectric (after Komsa and Pasquarello, Phys. Rev. Lett. 110, 095505, 2013), whose permittivity is the slab's own answer to a field in r²SCAN. With a hole the bands' fillings are held, with few or no empty bands, so VASP's warnings of too few bands and of their order are expected. The energy is minimised until a step gains under 3 meV, or for at most 16 steps (twice, if those still gain over 30), in PBEsol from the ground state's orbitals, and then in each other functional from the last one's. That aims at the state which grows out of the ground state, though where the hole pulls an empty level down, electrons can drift into it. Charges are Bader's, from critic2, and count the hole's own. They're only a rough guide to a shift, since a hole makes its atom's basin swell, and the border between two atoms of one element moves easily. So a species' gain of Bader electrons overstates what the hole draws from the slab, most of all where its atom is bonded to the surface. A bond here is a distance within about 0.4 Å of the sum of two covalent radii.", "scale": "The calculation gives only differences, so each functional is made to match one measured line of each element, which no shift depends on: Al 2p3/2 at 72.7 eV from the Fermi level in aluminium (as given by Preobrajenski et al., 2021), with HSE06 made to match r²SCAN on AlCl3 gas instead; C 1s at 290.84 eV in CH4 gas (as given by Wang and Chong, 2025); O 1s at 539.9 eV in H2O gas (as given by Ozaki et al., 2016); Si 2p3/2 at 107.1 eV in SiH4 gas (our estimate from the 107.3 eV that Ozaki et al., 2016 give for Si 2p, which we take for the doublet's centre). ", "known_errors": "Our lab check was on OH, water and small molecules on oxides, half of them on TiO₂. r²SCAN missed 14 measured shifts between two lines of one element in one sample by 0.30 eV on average, or 11% of their mean size (HSE06 by 0.31 eV and PBEsol by 0.29 eV), and by 1.1 at most, and had the right sign in 14 of the 14 of 0.2 eV or more. It missed 4 distances between lines of unlike elements by 0.34 eV on average, or 0.16% (HSE06 by 0.26 eV and PBEsol by 0.53 eV), and by 0.5 at most. That met our own marks. It had no case like this one, with such a species on this sort of substrate, so these values' errors may be larger. The scale of Al is set in a metallic crystal, and carries over to other materials less well. On such scales r²SCAN's binding energies of gases were off from measurements by -0.1 to +0.1 eV for Sn, -1.2 to -0.3 eV for Ti, -1.1 to -0.3 eV for Cr, +0.3 to +0.4 eV for Fe and +0.2 to +0.9 eV for Co (at most 0.3%), and no other element was tested. A distance between such a line and another element's has that error too, and shifts between like compounds should be surer. On the molecules by which we chose the PAW files, r²SCAN's shifts differed on average from those of all-electron PySCF, whose whole core relaxes, by 0.15 eV for Al (6%; 6 molecules; 0.09 eV in the final-state part alone), 0.05 eV for C (1%; 10 molecules; 0.03 eV in the final-state part alone), 0.03 eV for O (2%; 8 molecules; 0.05 eV in the final-state part alone) and 0.18 eV for Si (7%; 6 molecules; 0.11 eV in the final-state part alone). In tests on a few insulators and semiconductors, a line moved by 0.03 eV on average and 0.16 at most with the holes twice as far apart, at the same coverage (21 holes, in PBEsol); by 0.03 eV on average and 0.10 at most with a thicker slab (9 holes, in PBEsol); by 0.01 eV on average and 0.08 at most with a finer k-mesh (15 holes, in PBEsol); by 0.03 eV on average and 0.13 at most with a cutoff of 600 eV and exact projectors (9 holes, in r²SCAN). Between our thin slabs of one compound, the distance of the substrate's own lines from each other varies by up to about 0.4 eV (0.7 in SrTiO₃). No shift of a surface species from a free molecule was checked against measurements, and such a one also has the error of the face's vacuum level. The lines are for this coverage, and include the field of the species in the other cells. In three PBEsol tests outside metals, a quarter of the coverage moved a line by 0.14 to 0.37 eV, or 14 to 27% of the species' change to the vacuum level. A line also depends on its structure: bonds 0.02 Å shorter moved one molecule's Hf 4f by 0.22 eV.", "substrate": {"about": "Its own lines are of a hole on one atom near the clean slab's middle, which is only 5 Å under its outermost atoms, moved by their initial-state shifts to the mean of that element's atoms there.", "binding_energy_eV": {"Si 2p3/2": {"r²SCAN": 108.86, "HSE06": 108.91, "PBEsol": 108.59}, "O 1s": {"r²SCAN": 538.2, "HSE06": 538.17, "PBEsol": 538.16}}, "standard_deviation_of_those_atoms'_levels_in_r²SCAN_eV": {"Si": 0.18, "O": 0.16}, "electronic_permittivity_in_the_slab's_middle_in_r²SCAN": 2.3, "change_of_the_vacuum_level_from_the_clean_face's_in_r²SCAN_eV": 0.06}, "lines": [{"line": "Al 2p3/2", "atom": "Al1", "which_is": "Al in AlEt3, bonded to 3 C, and to O of the surface", "atoms_like_it_with_itself": 1, "bond_lengths_ang": {"C": [1.98, 1.98, 1.99], "surface O": [2.01]}, "height_over_the_clean_face's_outermost_heavy_atom_ang": 0.6, "binding_energy_eV": {"r²SCAN": 77.69, "HSE06": 77.64, "PBEsol": 77.59}, "shifts": [{"from": "free AlEt3's Al bonded to 3 C", "eV": {"r²SCAN": -1.21, "HSE06": -1.24, "PBEsol": -1.28}, "initial-state_part_in_r²SCAN_eV": -0.42, "final-state_part_in_r²SCAN_eV": -0.79}], "in_r²SCAN": {"bader_charge_without_and_with_the_hole_e": [2.29, 2.35], "species'_gain_of_bader_electrons_with_the_hole": 0.12, "correction_for_the_hole's_images_already_included_eV": 2.43}}, {"line": "C 1s", "atom": "C2", "which_is": "C in AlEt3, bonded to 2 H, C and Al", "atoms_like_it_with_itself": 3, "bond_lengths_ang": {"H": [1.1, 1.1], "C": [1.54], "Al": [1.98]}, "height_over_the_clean_face's_outermost_heavy_atom_ang": 0.5, "binding_energy_eV": {"r²SCAN": 288.39, "HSE06": 288.43, "PBEsol": 288.47}, "shifts": [{"from": "free AlEt3's C bonded to 2 H, C and Al", "eV": {"r²SCAN": -0.97, "HSE06": -0.97, "PBEsol": -1.01}, "initial-state_part_in_r²SCAN_eV": -0.23, "final-state_part_in_r²SCAN_eV": -0.74}], "in_r²SCAN": {"bader_charge_without_and_with_the_hole_e": [-0.63, -1.31], "species'_gain_of_bader_electrons_with_the_hole": 0.07, "range_of_the_like_atoms'_initial-state_shifts_from_this_one_eV": [-0.25, 0.3], "correction_for_the_hole's_images_already_included_eV": 2.42}}, {"line": "C 1s", "atom": "C3", "which_is": "C in AlEt3, bonded to 3 H and C", "atoms_like_it_with_itself": 3, "bond_lengths_ang": {"H": [1.09, 1.09, 1.1], "C": [1.53]}, "height_over_the_clean_face's_outermost_heavy_atom_ang": 1.2, "binding_energy_eV": {"r²SCAN": 289.62, "HSE06": 289.63, "PBEsol": 289.61}, "shifts": [{"from": "free AlEt3's C bonded to 3 H and C", "eV": {"r²SCAN": -0.73, "HSE06": -0.72, "PBEsol": -0.76}, "initial-state_part_in_r²SCAN_eV": -0.07, "final-state_part_in_r²SCAN_eV": -0.66}], "in_r²SCAN": {"bader_charge_without_and_with_the_hole_e": [0.01, -1.08], "species'_gain_of_bader_electrons_with_the_hole": 0.05, "range_of_the_like_atoms'_initial-state_shifts_from_this_one_eV": [-0.19, 0.09], "correction_for_the_hole's_images_already_included_eV": 2.46}}, {"line": "O 1s", "atom": "O4", "which_is": "surface O bonded to H and Si, and to Al of the species", "atoms_like_it_with_itself": 1, "bond_lengths_ang": {"H": [0.97], "Si": [1.66], "species Al": [2.01]}, "hydrogen_bonds": ["donated to O, 2.17 Å from the H"], "height_over_the_clean_face's_outermost_heavy_atom_ang": -1.3, "binding_energy_eV": {"r²SCAN": 539.36, "HSE06": 539.34, "PBEsol": 539.21}, "shifts": [{"from": "the substrate's own line", "eV": {"r²SCAN": 1.16, "HSE06": 1.17, "PBEsol": 1.05}, "initial-state_part_in_r²SCAN_eV": 1.02, "final-state_part_in_r²SCAN_eV": 0.14}], "in_r²SCAN": {"bader_charge_without_and_with_the_hole_e": [-1.55, -0.93], "correction_for_the_hole's_images_already_included_eV": 2.27}}], "agreement_of_the_functionals": {"shifts_whose_sign_they_agree_on": 4, "shifts_whose_sign_they_disagree_on": 0, "their_mean_span": "0.07 eV, or 7% of the shifts' mean size"}, "clean_face's_top_atoms'_binding_energies_in_r²SCAN_eV": ["O bonded to H and Si, 0.0 Å deep: 537.80", "O bonded to H and Si, 0.4 Å deep: 538.92", "O bonded to 2 Si, 2.8 Å deep: 538.15"], "structure": {"about": "In Å, with z along the outward normal. The atoms with lines are numbered, and the rest of the species and the slab's nearest atoms follow.", "cell_ang": [[12.048, 0.0, 0.0], [-0.184, 12.041, 0.0], [0.0, 0.0, 23.0]], "atoms": ["Al1 0.00 0.00 0.00", "C2 1.96 -0.28 -0.04", "C3 -2.52 -1.55 0.61", "O4 -0.27 0.66 -1.87", "C 0.45 2.47 1.57", "C -0.65 1.48 1.14", "H 0.07 3.27 2.22", "H 1.25 1.96 2.12", "H 0.91 2.96 0.72", "H -1.48 2.03 0.68", "H -1.09 1.03 2.04", "C 2.43 -1.28 1.03", "H 2.01 -2.27 0.85", "H 3.52 -1.39 1.06", "H 2.12 -0.98 2.03", "H 2.46 0.69 0.14", "H 2.32 -0.61 -1.02", "C -1.13 -1.65 -0.02", "H -2.45 -1.31 1.67", "H -3.11 -0.75 0.15", "H -3.10 -2.47 0.52", "H -1.23 -1.95 -1.08", "H -0.55 -2.42 0.51", "H 0.48 0.53 -2.48", "Si -1.52 1.62 -2.40", "H -0.44 -3.53 -0.85", "H 3.35 2.73 -0.16", "O -9.75 -3.04 -1.90", "O 0.05 -4.31 -1.15", "O -2.86 0.96 -1.82", "O -1.55 1.55 -4.04", "O -1.43 3.11 -1.86", "O 1.11 3.26 -1.98", "O -7.31 -2.01 -1.35", "O -0.30 5.10 -0.60", "O 2.92 1.45 -2.89", "O -5.13 -0.31 -1.87", "O 0.74 0.55 -4.64", "O 3.58 3.20 -0.96", "Si -0.23 4.21 -1.92", "O -0.99 -1.86 -4.23", "Si -8.16 -3.30 -1.88", "Si -4.04 0.48 -2.80", "Si 2.67 2.97 -2.28", "Si -0.30 1.71 -5.06", "H -7.42 -4.46 -0.09", "O -7.19 -0.44 -3.39"]}, "run_times": ["the ground state of a slab in VASP, in PBEsol and then r²SCAN and then HSE06, with its answer to a field (123 atoms): 1,004 s on 16 vCPUs (AMD EPYC).", "a core hole of a slab in VASP, in PBEsol and then r²SCAN and then HSE06, 4 runs (123 atoms): 388 to 803 s each on 16 vCPUs (AMD EPYC, Intel Xeon)."]}